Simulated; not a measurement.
{"formula": "Be3Mn4Si3O12S", "space_group": "P-43n", "property": "relaxed structure and ground state", "method": {"name": "B3LYP", "program": "dft", "in_general": "The crystal is relaxed with density functional theory in a plane-wave PAW code, using B3LYP, a hybrid functional that was fitted to molecules, with a fifth of exact exchange, with spin. DFT starts from a learned potential's guess (PET-MAD or PET-OMat) where that lies near the starting structure, and from the starting structure too where the guess goes far. A few collinear magnetic orders are tried wherever a moment survives, and the relaxation keeps the starting symmetry unless such an order lowers it. All this is at 0 K, for perfectly ordered crystals, without zero-point energy, spin–orbit coupling, a Hubbard U or long-range dispersion forces. Here r²SCAN relaxes each crystal first and searches its magnetic orders. B3LYP then relaxes it again on a coarser k-mesh, and its energy is corrected to the usual mesh by the change that r²SCAN shows between the two. In HSE06, where we tested it, that leaves an error of about 2 meV per atom in an insulator, and up to 20 in a metal. Where both functionals give a crystal no moments and a gap of over 0.15 eV, and r²SCAN shows that the coarser mesh displaces its structure, that is corrected in the same way."}, "values": {"volume_Å3_per_atom": 12.55, "density_g_per_cm3": 3.19, "formation_energy_eV_per_atom": -2.716, "band_gap_eV": 5.0, "least_direct_gap_eV": 5.02, "magnetic_order": "antiferromagnetic", "net_spin_moment_μB_per_formula_unit": 0.0, "largest_atomic_spin_moment_μB": 4.1}, "structure": {"cell": {"a": 8.327}, "sites": [["Be", "6c", 0.25, 0.5, 0], ["Mn", "8e", 0.1708, 0.1708, 0.1708], ["Si", "6d", 0.25, 0, 0.5], ["O", "24i", 0.0831, 0.3597, 0.6411], ["S", "2a", 0, 0, 0]], "relaxed_in": "B3LYP", "starting_structure": "a calculated one from the Materials Project", "before_relaxation": {"space_group": "P-43n", "cell": {"a": 8.387}, "sites": [["Be", "6c", 0.25, 0.5, 0], ["Mn", "8e", 0.1713, 0.1713, 0.1713], ["Si", "6d", 0.25, 0, 0.5], ["O", "24i", 0.0818, 0.3583, 0.6416], ["S", "2a", 0, 0, 0]]}}, "notes_on_the_results": {"notes": ["Relaxed Be₃Mn₄Si₃O₁₂S: space group P-43n, 46 atoms in the primitive cell, 12.55 Å³ per atom, 3.19 g/cm³", "Neighbours: Be has 4 O at 1.64 Å [BeO₄ tetrahedron]. Mn has 3 O at 2.08 Å and 1 S at 2.46 Å [MnO₃S tetrahedron, angles 103 to 115°]. Si has 4 O at 1.63 Å [SiO₄ tetrahedron]. O has 1 Si at 1.63 Å, 1 Be at 1.64 Å and 1 Mn at 2.08 Å. S has 4 Mn at 2.46 Å. The shortest Be–Si distance is 2.94 Å, Be–Mn 3.16 Å and Mn–Si 3.16 Å.", "Formation energy: −2.716 eV per atom, from hcp Be (space group P6_3/mmc), antiferromagnetic δ-Mn (space group Im-3m, not its usual form), Si (space group Fd-3m), O₂ molecules and orthorhombic S₈ (space group Fddd).", "Magnetism: antiferromagnetic, with no net moment. Spins are opposed in 2/3 of the Mn–Mn pairs at 4.02 Å and in 2/3 at 4.56 Å. The spins form alternating (100) layers, 1.3 to 2.8 Å apart. The moments within atomic spheres, whose radii are about 0.4 of each atom's shortest bond and so grow with it, are Mn ±4.10, O ±0.04 μB. r²SCAN searched the magnetic orders from 14 collinear starts, and its best with opposed spins was then relaxed in B3LYP, as were parallel spins. In B3LYP it lies 27 meV per Mn below them. In r²SCAN itself, the best order with opposed spins lies 34 meV per Mn below parallel spins.", "r²SCAN had relaxed the crystal to 12.24 Å³ per atom.", "Band gap (B3LYP): 5.00 eV, indirect, from M to Γ. The least direct gap is 5.02 eV, at Γ. On this structure r²SCAN's gap is 3.42 eV, and its least direct gap is 3.46 eV."]}, "run_times": {"this_calculation": ["The learned potential PET-OMat, first guess at the structure, which DFT may not use (46 atoms): 10 s on 4 vCPUs (Intel Xeon).", "r²SCAN single point, 4 runs (46 atoms, spin-polarised): from 15 s (2×2×2 k-mesh) to 33 s (3×3×3 k-mesh) on 4 vCPUs (AMD EPYC), summing to 86 s.", "r²SCAN single point, 17 runs (46 atoms, spin-polarised): from 7 s (3×3×3 k-mesh, light settings) to 79 s (5×5×5 k-mesh) on 16 vCPUs, summing to 8.8 min.", "r²SCAN relaxation, 3 runs (46 atoms, 3×3×3 k-mesh, spin-polarised, 5 steps): 26 to 52 s each on 16 vCPUs, summing to 1.8 min.", "B3LYP single point, 2 runs (46 atoms, 2×2×2 k-mesh, spin-polarised): 40 to 53 s each on 16 vCPUs.", "PBEsol+U single point, 2 runs (46 atoms, 4 k-points, spin-polarised): 9 to 11 s each on 4 vCPUs (AMD EPYC).", "B3LYP single point, 2 runs (46 atoms, 2×2×2 k-mesh, spin-polarised): 4.1 to 11 min each on 16 vCPUs (Intel Xeon).", "B3LYP relaxation, 2 runs (46 atoms, 2×2×2 k-mesh, spin-polarised, 5 steps): 2.0 to 2.4 min each on 16 vCPUs (Intel Xeon).", "r²SCAN single point with band energies, 2 runs (46 atoms, 5×5×5 k-mesh, spin-polarised): 2.3 min (bands at 71 k-points) and 2.4 min (bands at 38 k-points) on 16 vCPUs.", "B3LYP single point with band energies (46 atoms, 3×3×3 k-mesh, bands at 1 k-point, spin-polarised): 83 s on 32 vCPUs (AMD EPYC).", "Together these used 11 vCPU-hours."]}}